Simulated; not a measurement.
{"formula": "K3CaMn2Br9", "space_group": "P-3m1", "property": "relaxed structure and formation energy", "method": {"name": "r²SCAN+U+rVV10 (U = 1.7 eV on Mn)", "program": "dft", "known_error": "On oxides and halides with a U in our tests, it missed measured formation enthalpies by 0.03 eV per atom and volumes by 2% on average. Its competing phases and elements may have used any of our builds. Put on one zero, their energies agreed within 0.13 meV per atom in nine of ten, but about one magnetic run in fifty ended in another state."}, "notes": ["A learned potential took the relaxation's first steps, and DFT finished it. No distortion of lower symmetry was looked for, except any that an order of spins or orbitals brings, so the crystal may be unstable against one.", "The hull is built from a list of measured and predicted phases of these elements, in the same method. Most of those were relaxed by a learned potential and then loosely by DFT, which in a few left the potential's cell as it was.", "The energies of the metals with a U, and of O₂, F₂ and Cl₂, each have a shift that is fitted to measured formation enthalpies.", "A label such as K1 counts that element's sites, in the structure's order.", "The formation energy is relative to bcc K, fcc Ca, Mn's fitted energy and solid Br₂.", "Our list of phases has no other structure of this formula, so none was compared.", "In our tests on five chlorides and bromides, the gap in r²SCAN with a U was up to 1.5 eV too narrow.", "r²SCAN+U+rVV10 can choose the wrong magnetic order, or give one to a crystal that really has none."], "values": {"formation_energy_eV_per_atom": -1.714, "energy_above_hull_meV_per_atom": 69, "band_gap_eV": 4.31, "gap_is_direct": false, "least_direct_gap_eV": 4.37, "density_g_per_cm3": 3.46, "volume_Å3_per_atom": 31.55, "magnetic_order": "antiferromagnetic", "kind_of_order_is_decided_in_this_method": true, "net_moment_μB_per_formula_unit": 0.0, "dimensions_of_bonding": 3, "is_polar": false, "nearest_neighbours_Å": {"Mn–Br": 2.63, "Ca–Br": 2.8, "K–Br": 3.67}, "neighbours": {"K1": "12 Br (6 at 3.78 and 6 at 3.81 Å) [KBr₁₂ cuboctahedron]", "K2": "12 Br (3 at 3.67, 6 at 3.81 and 3 at 4.04 Å) [KBr₁₂ cuboctahedron]", "Ca": "6 Br at 2.80 Å [CaBr₆ octahedron]", "Mn": "6 Br (3 at 2.63 and 3 at 2.67 Å) [MnBr₆ octahedron]", "Br1": "2 Mn at 2.67 Å (180° apart) and 4 K (2 at 3.67 and 2 at 3.81 Å)", "Br2": "1 Mn at 2.63 Å, 1 Ca at 2.80 Å and 4 K (1 at 3.78, 2 at 3.81 and 1 at 4.04 Å)"}, "lowest_mixture_of_other_formulas": [{"formula": "KMnBr3", "space_group": "Pnma", "share_of_atoms": 0.667, "formation_energy_eV_per_atom": -1.572, "structure_is_from": "the Materials Project"}, {"formula": "KCaBr3", "space_group": "Cmcm", "share_of_atoms": 0.333, "formation_energy_eV_per_atom": -2.205, "structure_is_from": "the Materials Project"}], "energy_above_that_mixture_meV_per_atom": 69}, "structure": {"cell": {"a": 7.62, "c": 9.411}, "sites": [["K", "1a", 0, 0, 0], ["K", "2d", "1/3", "2/3", 0.3127], ["Ca", "1b", 0, 0, 0.5], ["Mn", "2d", "1/3", "2/3", 0.8384], ["Br", "3e", 0.5, 0, 0], ["Br", "6i", 0.1706, 0.8294, 0.6767]], "relaxed_in": "r²SCAN+U+rVV10 (U = 1.7 eV on Mn)", "before_relaxation": {"source": "a calculated one from the Alexandria database", "space_group": "P-3m1", "cell": {"a": 7.707, "c": 9.607}, "sites": [["K", "1a", 0, 0, 0], ["K", "2d", "1/3", "2/3", 0.293], ["Ca", "1b", 0, 0, 0.5], ["Mn", "2d", "1/3", "2/3", 0.8354], ["Br", "3e", 0.5, 0, 0], ["Br", "6i", 0.1704, 0.8296, 0.6797]]}}, "notes_on_the_results": {"notes": ["Through its 6 Br, Ca shares corners with 6 Mn. Through its 6 Br, Mn shares corners with 3 Ca and 3 Mn (Mn–Br–Mn 180°). That count leaves out K.", "Occupations of the d shells' natural orbitals, out of 1 for each spin, with U = 1.7 eV on Mn: Mn, majority 1.00 × 3, 0.99 × 2 and minority 0.10 × 2, 0.03 × 3.", "The band gap is indirect, from A to Γ. The least direct gap lies at Γ."]}, "run_times": {"relaxation_and_ground_state": ["The learned potential PET-OMat, first guess at the structure, which DFT may not use (15 atoms): 7 s on 4 vCPUs (AMD EPYC).", "r²SCAN+U+rVV10 single point, 7 runs (spin-polarised): from 7 s (15 atoms, 18 k-points) to 11 s (30 atoms, 9 k-points, light settings) on 4 vCPUs (AMD EPYC), summing to 60 s.", "r²SCAN+U+rVV10 single point, 4 runs (30 atoms, spin-polarised, light settings): from 12 s to 40 s (both of those: 18 k-points) on 16 vCPUs (Intel Xeon), summing to 92 s.", "r²SCAN+U+rVV10 relaxation, 3 runs (15 atoms, spin-polarised): from 14 s (100 k-points, 2 steps) to 20 s (100 k-points, 4 steps) on 16 vCPUs (Intel Xeon), summing to 50 s.", "r²SCAN+U+rVV10 single point with band energies, 2 runs (15 atoms, 100 k-points, spin-polarised): 22 s (bands at 6 k-points) and 24 s (bands at 24 k-points) on 16 vCPUs (Intel Xeon).", "Together these used 55 vCPU-minutes."]}}